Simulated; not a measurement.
{"formula": "Tl4La3NpS8", "space_group": "R-3m", "property": "effective masses", "method": {"name": "r²SCAN+rVV10 without spin–orbit coupling or phonons, as the bare bands' conductivity masses, averaged over each edge's carriers at 300 K", "program": "The DFT code and BoltzTraP2 26.3.1"}, "notes": ["A carrier's mass is the harmonic mean over directions.", "The distance to the next band is the least at one k-point, among the states within 0.1 eV of the edge.", "The masses are averaged over magnetic domains.", "The moments are held in their order, which a real crystal may have lost at 300 K. Another order, even of nearly the same energy, can halve or double a heavy mass.", "Values are capped at 50 mₑ. A heavier mass is only rough, and the interpolation's noise can make it far too light.", "The calculated cell is nearly 8 copies of a smaller one. That folds the bands, so the next band can be the same one, brought from another wavevector.", "In reality an actinide's 5f bands are much changed by spin–orbit coupling and by correlation, which are left out, so the figures for any edge that is made of them are only a rough guide.", "The remaining notes are on the crystal's structure and ground state.", "A partly filled 5f shell has several states in r²SCAN, and a calculation can end in one that is up to 0.1 eV per atom above the lowest, with another gap and another ranking of the magnetic orders.", "The ground state's moments on neptunium are the spins alone, without the orbital moments that spin–orbit coupling brings. The real moments on neptunium, and their order, may be quite different, or they may vanish.", "r²SCAN puts the filled 5f levels of neptunium too high and the empty ones too low, so the real gap may be much wider than r²SCAN's.", "With spin–orbit coupling a gap in r²SCAN+rVV10 is usually too narrow, so it needn't be nearer the real one than the gap without.", "r²SCAN+rVV10 can choose the wrong magnetic order, or give one to a crystal that really has none."], "caution": "Some of these results are doubtful; see the notes after them.", "values": {"electron_mass_mₑ": 1.9, "electron_masses_by_direction_mₑ": {"in the ab plane": 1.7, "along c": 2.3}, "electron_density_of_states_mass_mₑ": 1.9, "effective_density_of_conduction_states_at_300_K_per_cm3": 6.6e+19, "distance_to_the_next_conduction_band_of_its_spin_eV": 0.05, "hole_mass_mₑ": 3.8, "hole_masses_by_direction_mₑ": {"in the ab plane": 2.5, "along c": "over 50"}, "hole_density_of_states_mass_mₑ": 6.2, "effective_density_of_valence_states_at_300_K_per_cm3": 3.8e+20, "distance_to_the_next_valence_band_of_its_spin_eV": 0.01}, "structure": {"cell": {"a": 8.442, "c": 22.092}, "sites": [["Tl", "3a", 0, 0, 0], ["Tl", "9e", 0.5, 0, 0], ["La", "9d", 0.5, 0, 0.5], ["Np", "3b", 0, 0, 0.5], ["S", "6c", 0, 0, 0.2364], ["S", "18h", 0.1634, 0.8366, 0.5687]], "relaxed_in": "r²SCAN+rVV10", "starting_structure": "a calculated one from the Alexandria database"}, "ground_state": {"method": "r²SCAN+rVV10", "program": "dft", "energy_above_hull_meV_per_atom": 13, "magnetic_order": "antiferromagnetic"}, "notes_on_the_results": {"notes": ["Holes: 2.54 mₑ in the ab plane and 330 along c, with a harmonic mean of 3.80. Their density-of-states mass, with all bands and valleys, is 6.15 mₑ. At the edge's own wavevector, the next band of its spin lies 0.09 eV lower. Among the states within 0.1 eV of the edge, that vertical distance falls to about 0.01 eV.", "The remaining notes are on the crystal's structure and ground state.", "The spins lie 8.4 Å or more apart and hardly couple, so they would be paramagnetic at all but the lowest temperatures.", "The ground state's band edges weren't searched for again with spin–orbit coupling, so its gap with that may be too wide."], "on_the_method": {"known_error": "We have no test on magnets or on bands as narrow as its holes', whose masses depend strongly on the functional, and whose real carriers often hop as small polarons."}}, "run_times": {"this_property": ["r²SCAN+rVV10 single point with band energies, 5 runs (32 atoms, 64 k-points, spin-polarised): from 3.4 min (bands at 21 k-points) to 11 min (bands at 258 k-points) on 16 vCPUs (Intel Xeon), summing to 42 min.", "BoltzTraP2, band interpolation and Boltzmann transport (32 atoms, 36 bands, 404 irreducible k-points): 4 s on 4 vCPUs (AMD EPYC).", "Together these used 11 vCPU-hours."]}}